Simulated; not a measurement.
{"step": "a step that breaks Ga150–O243 and S267–H269 and forms Al136–S267, Ga150–O153 and O152–H269, which the search gave in place of Ga• + H₂S → Ga–SH + H", "site": "a dangling bond on Ga, backed by three N", "place": "0.6 Å into the Al₀.₂₅Ga₀.₇₅N from interface 1, the metal face, (0001), of Al₀.₂₅Ga₀.₇₅N under SiO₂", "stack": "SiO₂ on the polar faces of Al₀.₂₅Ga₀.₇₅N", "model": "The clean cell has 266 atoms and is 11.5 × 11.5 Å in the plane. It repeats 12 Å of Al₀.₂₅Ga₀.₇₅N and 13 Å of amorphous SiO₂, with no vacuum. In the plane the Al₀.₂₅Ga₀.₇₅N has r²SCAN's lattice constant of GaN (a = 3.184 Å). About a quarter of each plane's cations are Al, at random, but its band edges are an ordered alloy's. The film is one small, fully bonded network of about 2.3 g/cm³, which stands in for the glass. Interface 1 has nine Ga–O and three Al–O bonds to the film. Interface 2 has seven N–Si and four N–Ga bonds to the film, with four Ga atoms in the film beside it. Both faces' bonding was chosen by counting electrons, to fill every bond and to offset the crystal's polarisation. The cell has one threefold Al atom and three threefold O atoms. The cell began with the bonds of a model of SiO₂ on the polar faces of GaN. That is one of 48 networks that were annealed by switching bonds under a model of springs, with six H atoms on chosen sorts of site. The learned potential PET-MAD relaxed the lowest, and r²SCAN chose among eight for a low energy, a clean gap, a small field in the channel and a usual density. The cell was aged until 47 anneals and pushes with PET-MAD proposed nothing that r²SCAN put 0.01 eV lower. r²SCAN then relaxed its atoms and its period. A real interface has many local structures, and this is only one.", "method": "Plane-wave PAW DFT in our DFT code, with waves that fade out about a cutoff of 510 eV and end at 561, the one k-point (¼, ¼, ¼) and 0.01 eV of Gaussian smearing. A model of springs sketched routes for this step, with its possible partners and the sides from which they meet. A learned potential followed those, and proposed 4 routes. The meta-GGA r²SCAN took a single point at each one's top, and relaxed the ends of each, with all atoms free in a fixed lattice. It ran a climbing-image nudged elastic band of five inner images on 3 of them, and the one with about the lowest top is given, with a preference for the named bonds and for low ends. That path dipped under an end, so it was run again from the dip. The screened hybrid HSE06 then relaxed that route's ends and band again. The values in the double range-separated hybrid HISS and the long-range corrected hybrid LC-ωPBE are single points on HSE06's structures. The values in r²SCAN+rVV10 and the GGA RPBE are single points on r²SCAN's structures. The periodic images of each stage's fitted dipole are removed by this study's own model of layered dielectrics. Every functional's start, top and end were solved with a search for lower electronic states. This is one step at one site of one model, and another mechanism can be lower. The energies have no vibrations, tunnelling or temperature.", "known_errors": "Against 10 measured activation energies of H₂'s reaction with dangling bonds and of the H's loss, with zero-point terms, HSE06 was 0.35 eV off on average (16% of their size). That missed our marks, but beat predicting no change between like cases. The others' mean misses were: HISS 0.36 eV (17%), r²SCAN 0.39 eV (18%). At the Si and Ge of a channel, its barriers counted from H₂ in the gas were on average 0.33 eV too low (21%), and its energies to free an H atom 0.48 eV too high (18%). Some of the measured barriers count from H₂ dissolved in the oxide, which could move that first error by 0.1 eV (6%) either way. Those are all in Si, SiGe, SiC or SiO₂, and no other material's, passivant's or step's energy was checked. In 162 cases drawn at random, a wider search from another seed found a top over 0.1 eV lower in r²SCAN for 11, by up to 1.05 eV (65% of its barrier). In 124 cases, VASP's r²SCAN barrier on the same structures differed by 0.01 eV on average (0.9%). A site alone was relaxed once from the clean stack's structure, with no search for lower forms. ", "notes": ["The path was begun for the named step, so a more direct one between these ends can be much lower.", "In HSE06 and r²SCAN the H that is given off ends bonded to O152, and not as a free atom.", "In HSE06 the path passes a well of at least 0.23 eV, so it is more than one step, and only one of its tops was climbed."], "conventions": "The reaction energy is the end's less the start's. Each is this route's own local minimum, with the reactants or the products side by side, and their lowest form can lie well under it. Atoms keep their numbers in the clean stack, but for added ones and the site's own H, which follow those, and z runs across the layers. Each near atom is given in one periodic image, so a bond may cross the cell's edge. An IAO charge is an atom's charge in our DFT code's intrinsic atomic orbitals.", "bonds_in_HSE06": {"broken": ["Ga150–O243", "S267–H269"], "formed": ["Al136–S267", "Ga150–O153", "O152–H269"]}, "barrier_eV": {"HSE06": 1.22, "HISS": 1.42, "LC-ωPBE": 1.38, "r²SCAN": 1.08, "r²SCAN+rVV10": 1.07, "RPBE": 0.88}, "reverse_barrier_eV": {"HSE06": 1.41, "HISS": 1.5, "LC-ωPBE": 1.44, "r²SCAN": 1.23, "r²SCAN+rVV10": 1.23, "RPBE": 1.21}, "reaction_energy_eV": {"HSE06": -0.2, "HISS": -0.08, "LC-ωPBE": -0.06, "r²SCAN": -0.15, "r²SCAN+rVV10": -0.16, "RPBE": -0.33}, "eV over the neutral dangling bond alone and H₂S in the gas": {"start": {"HSE06": -0.11, "HISS": -0.41, "LC-ωPBE": -0.32, "r²SCAN": -0.35, "r²SCAN+rVV10": -0.71, "RPBE": 1.03}, "top": {"HSE06": 1.11, "HISS": 1.01, "LC-ωPBE": 1.06, "r²SCAN": 0.73, "r²SCAN+rVV10": 0.36, "RPBE": 1.91}, "end": {"HSE06": -0.3, "HISS": -0.49, "LC-ωPBE": -0.38, "r²SCAN": -0.5, "r²SCAN+rVV10": -0.87, "RPBE": 0.7}}, "agreement_of_the_functionals": {"spread_of_the_barrier": "0.54 eV, or 44% of HSE06's barrier", "all_give_the_reaction_energy_one_sign": true}, "paths": {"HSE06": {"distance_along_it_angstrom": [0.0, 2.21, 4.54, 6.88, 9.11, 12.35, 13.98], "uncorrected_energy_eV": [0.0, 0.5, 0.27, 0.34, 0.36, 1.22, -0.19], "lengths_angstrom": {"Al136–S267": [3.44, 3.42, 3.68, 3.38, 3.24, 2.44, 2.53], "Ga138–S267": [3.96, 3.89, 3.93, 3.6, 3.63, 2.99, 3.11], "Ga150–O153": [3.0, 2.97, 2.97, 2.91, 2.47, 2.02, 2.02], "Ga150–O243": [2.18, 2.18, 2.19, 2.23, 2.92, 3.21, 3.23], "O152–H269": [4.39, 3.12, 3.1, 3.1, 3.95, 1.84, 0.97], "S267–H269": [1.34, 3.15, 3.23, 2.89, 1.37, 2.78, 3.68]}}, "r²SCAN": {"distance_along_it_angstrom": [0.0, 2.26, 4.69, 7.1, 9.2, 11.45, 12.9], "uncorrected_energy_eV": [0.0, 0.25, 0.12, 0.25, 0.48, 1.08, -0.15], "lengths_angstrom": {"Al136–S267": [3.44, 3.43, 3.43, 3.34, 3.1, 2.58, 2.55], "Ga138–S267": [3.96, 3.66, 3.81, 3.64, 3.33, 3.25, 3.14], "Ga150–O153": [3.01, 2.95, 2.98, 2.97, 2.38, 2.03, 2.03], "Ga150–O243": [2.18, 2.2, 2.22, 2.27, 3.03, 3.22, 3.24], "O152–H269": [4.36, 3.09, 3.04, 3.07, 3.11, 1.8, 0.98], "S267–H269": [1.34, 2.9, 3.19, 2.92, 2.65, 3.08, 3.68]}}}, "hydrogen's_vibrations_in_r²SCAN": {"moving_atoms_with_all_others_held": ["H269"], "harmonic_modes_per_cm": {"start": [497, 791, 2614], "top": ["245i", 602, 873], "end": [600, 989, 3447]}, "zero_point_energy_to_add_eV": {"barrier": {"H": -0.151, "D": -0.106}, "reverse_barrier": {"H": -0.221, "D": -0.156}, "reaction_energy": {"H": 0.07, "D": 0.05}}}, "rates": {"about": "Estimates as (kT/h) exp(−barrier/kT), with any zero-point term above, and with no entropy or tunnelling. They are for atoms that already lie as at that end, so the supply of a reactant isn't in them. A barrier under 0.15 eV has none, nor has a path with no top between its ends, or an end that is held or that lies over a dip. The isotope ratio is from the harmonic partition functions of the modes above. An error of 0.1 eV is a factor of 18 at 125 °C, and of 6 at 400 °C.", "forward at 125 °C": {"log10_per_second": {"HSE06": -0.6, "HISS": -3.1, "LC-ωPBE": -2.6, "r²SCAN": 1.2, "r²SCAN+rVV10": 1.3, "RPBE": 3.7}, "spread_in_decades": 6.8, "rate_over_that_with_D_for_every_moving_H": 3.8}, "forward at 400 °C": {"log10_per_second": {"HSE06": 5.1, "HISS": 3.6, "LC-ωPBE": 3.9, "r²SCAN": 6.2, "r²SCAN+rVV10": 6.3, "RPBE": 7.7}, "spread_in_decades": 4.1, "rate_over_that_with_D_for_every_moving_H": 2.2}, "reverse at 125 °C": {"log10_per_second": {"HSE06": -2.1, "HISS": -3.3, "LC-ωPBE": -2.5, "r²SCAN": 0.1, "r²SCAN+rVV10": 0.1, "RPBE": 0.4}, "spread_in_decades": 3.7, "rate_over_that_with_D_for_every_moving_H": 6.5}, "reverse at 400 °C": {"log10_per_second": {"HSE06": 4.2, "HISS": 3.6, "LC-ωPBE": 4.0, "r²SCAN": 5.6, "r²SCAN+rVV10": 5.6, "RPBE": 5.7}, "spread_in_decades": 2.1, "rate_over_that_with_D_for_every_moving_H": 3.0}}, "electrons_in_HSE06": {"gap of Al₀.₂₅Ga₀.₇₅N, eV": 3.72, "start": {"iao_charges": {"S267": 0.14, "H268": 0.14, "H269": 0.16, "Ga138": 0.59}, "hirshfeld_spins": {"Ga138": 0.53}, "localised orbitals over the valence edge of Al₀.₂₅Ga₀.₇₅N": [{"eV": 2.28, "spin": "up", "filling": 1.0, "largest_shares": {"Ga138": 0.49, "N124": 0.09, "N122": 0.08, "N125": 0.08}}, {"eV": 4.17, "spin": "down", "filling": 0.0, "largest_shares": {"Ga138": 0.2, "N125": 0.04, "Ga142": 0.04, "N124": 0.04}}]}, "top": {"iao_charges": {"S267": -0.12, "H268": 0.16, "H269": 0.12, "Ga138": 0.76}, "hirshfeld_spins": {"H269": 0.36, "Ga138": 0.15, "O152": 0.11, "N122": 0.1}, "localised orbitals over the valence edge of Al₀.₂₅Ga₀.₇₅N": [{"eV": -0.02, "spin": "down", "filling": 1.0, "largest_shares": {"S267": 0.36, "N121": 0.13}}, {"eV": 0.17, "spin": "up", "filling": 1.0, "largest_shares": {"S267": 0.29, "H269": 0.12, "N121": 0.09, "N122": 0.06}}, {"eV": 2.18, "spin": "down", "filling": 0.0, "largest_shares": {"H269": 0.39, "Ga138": 0.12, "N122": 0.1, "O152": 0.08}}]}, "end": {"iao_charges": {"S267": -0.14, "H268": 0.12, "H269": 0.41, "Ga138": 0.54}, "hirshfeld_spins": {"Ga138": 0.49}, "localised orbitals over the valence edge of Al₀.₂₅Ga₀.₇₅N": [{"eV": 0.14, "spin": "down", "filling": 1.0, "largest_shares": {"S267": 0.43, "N121": 0.14}}, {"eV": 2.29, "spin": "up", "filling": 1.0, "largest_shares": {"Ga138": 0.46, "N125": 0.08, "N122": 0.08, "N124": 0.07}}, {"eV": 4.15, "spin": "down", "filling": 0.0, "largest_shares": {"Ga138": 0.22, "N125": 0.05, "N122": 0.04, "H269": 0.04}}]}}, "ends_in_HSE06": {"start": [{"atom": "S267", "bonds_angstrom": {"H269": 1.342, "H268": 1.343, "Ga137": 2.404}, "bond_angles_degrees": [95.9, 96.4, 99.4]}, {"atom": "H268", "bonds_angstrom": {"S267": 1.343}}, {"atom": "H269", "bonds_angstrom": {"S267": 1.342}}, {"atom": "Ga138", "bonds_angstrom": {"N122": 1.997, "N124": 2.003, "N125": 2.033}, "bond_angles_degrees": [104.9, 106.6, 109.2]}], "end": [{"atom": "S267", "bonds_angstrom": {"H268": 1.345, "Ga137": 2.323, "Al136": 2.529}, "bond_angles_degrees": [78.3, 87.9, 96.6]}, {"atom": "H268", "bonds_angstrom": {"S267": 1.345}}, {"atom": "H269", "bonds_angstrom": {"O152": 0.972}}, {"atom": "Ga138", "bonds_angstrom": {"N124": 1.971, "N122": 2.001, "N125": 2.024}, "bond_angles_degrees": [104.9, 107.3, 111.9]}]}, "near_atoms_in_HSE06_angstrom": {"start": {"H269": [0.67, -2.66, 1.04], "O152": [-1.84, 0.83, 0.15], "Ga138": [0.87, -0.5, -1.36], "N122": [-0.9, -1.05, -2.12], "Ga148": [-2.16, 0.32, -1.57], "S267": [0.92, -3.92, 0.65], "N125": [1.32, 1.37, -2.01], "O226": [-0.45, -1.2, 2.54], "O259": [1.35, 0.85, 2.11], "Si198": [1.04, -0.58, 2.79], "Si201": [-3.11, 0.91, 1.13], "O266": [2.16, -1.6, 2.23], "N124": [2.2, -1.74, -2.21], "Al136": [-1.39, -2.82, -1.65], "O242": [-2.94, -0.35, 2.14], "Si189": [-2.04, -1.44, 2.88], "H268": [2.12, -4.01, 1.24], "Ga137": [1.74, -3.49, -1.56], "O151": [3.57, -2.11, 0.13], "Si191": [3.67, -1.95, 1.71], "Ga140": [3.96, -1.29, -1.47], "N121": [-0.03, -4.0, -2.27], "O153": [-1.63, -3.33, -0.01], "O154": [1.34, 4.82, 0.24], "Si178": [1.47, 4.78, 1.86], "O245": [4.07, -3.25, 2.58], "Ga142": [-0.88, 5.68, -1.89], "O263": [3.07, -5.61, 2.13], "Ga150": [-3.55, -4.99, -1.59], "O243": [-3.78, -4.76, 0.56], "Si181": [4.22, -4.82, 2.92], "O261": [5.05, -4.5, 0.21]}, "top, those over 0.1 Å from the start": {"H269": [0.0, 0.0, 0.0], "O152": [-1.68, 0.74, 0.15], "Ga138": [0.87, -0.45, -1.59], "S267": [0.41, -2.73, 0.29], "O226": [-0.42, -1.01, 2.62], "O259": [1.28, 1.1, 2.29], "Si198": [1.08, -0.42, 2.83], "Si201": [-2.98, 0.89, 1.13], "O266": [2.21, -1.32, 2.13], "Al136": [-1.3, -2.97, -1.43], "H268": [0.25, -3.8, 1.09], "O153": [-2.17, -4.22, -0.17], "O154": [1.16, 4.85, 0.16], "Si178": [1.31, 4.92, 1.78], "O245": [4.0, -3.14, 2.63], "O263": [2.55, -5.17, 1.98], "Ga150": [-3.35, -4.94, -1.65], "O243": [-4.1, -4.77, 1.47], "Si181": [3.8, -4.72, 2.9], "O261": [5.01, -4.53, 0.3]}, "end, those over 0.1 Å from the start": {"H269": [-1.07, 0.33, 0.7], "O152": [-1.79, 0.79, 0.24], "N122": [-0.83, -1.1, -2.05], "Ga148": [-2.1, 0.28, -1.66], "S267": [0.48, -3.0, 0.4], "O226": [-0.49, -0.87, 2.48], "O259": [1.27, 1.14, 2.26], "Si198": [1.05, -0.38, 2.77], "Si201": [-3.19, 0.92, 1.21], "O266": [2.19, -1.28, 2.12], "Al136": [-1.26, -2.95, -1.43], "O242": [-3.01, -0.4, 2.09], "H268": [0.12, -4.27, 0.64], "O153": [-2.18, -4.2, -0.17], "O154": [1.19, 4.83, 0.16], "Si178": [1.32, 4.92, 1.78], "O245": [3.97, -3.12, 2.64], "Ga142": [-0.8, 5.63, -1.9], "O263": [2.55, -5.17, 1.99], "Ga150": [-3.33, -4.93, -1.66], "O243": [-4.1, -4.74, 1.48], "Si181": [3.79, -4.71, 2.9]}}, "other_routes_in_r²SCAN": ["Its top lies 0.65 eV over the given one's.", "Its top lies 0.78 eV over the given one's."], "in_a_second_code_eV": {"about": "r²SCAN single points on the same structures, over the start and uncorrected.", "VASP 6.6.1": {"top": 1.09, "end": -0.16}, "our DFT code": {"top": 1.08, "end": -0.15}}, "run_times": ["r²SCAN relaxation in our DFT code (266 atoms): 43 s on 16 vCPUs (AMD EPYC).", "r²SCAN single point with a search for lower states in our DFT code, 5 runs (265 to 268 atoms): 146 to 623 s each on 16 vCPUs (AMD EPYC, Intel Xeon).", "searches for saddles and their ends with a learned potential, and not DFT (268 atoms): 108 s on one shared H100.", "r²SCAN single point in our DFT code, 4 runs (268 atoms): 109 to 401 s each on 16 vCPUs (AMD EPYC, Intel Xeon).", "r²SCAN relaxation of a reaction's end in our DFT code, 11 runs (265 to 268 atoms): 151 to 1,340 s each on 16 vCPUs (AMD EPYC, AMD EPYC 9755, Intel Xeon).", "r²SCAN elastic band in our DFT code, 4 runs (268 atoms): 1,317 to 3,178 s each on 32 vCPUs (AMD EPYC).", "HSE06 relaxation in our DFT code (266 atoms): 25 s on one H100.", "HSE06 single point with a search for lower states in our DFT code (266 atoms): 35 s on one H200.", "HSE06 relaxation of a reaction's end in our DFT code, 3 runs (265 to 268 atoms): 24 to 28 s each on one H100.", "HSE06 elastic band in our DFT code (268 atoms): 527 s on one H100.", "HSE06 single point with a search for lower states in our DFT code, 4 runs (265 to 268 atoms): 37 to 54 s each on one H100.", "HISS single point with a search for lower states in our DFT code, 5 runs (265 to 268 atoms): 52 to 73 s each on one H100.", "RPBE single point with a search for lower states in our DFT code, 5 runs (265 to 268 atoms): 142 to 414 s each on 16 vCPUs (AMD EPYC, Intel Xeon).", "r²SCAN+rVV10 single point with a search for lower states in our DFT code, 5 runs (265 to 268 atoms): 160 to 767 s each on 16 vCPUs (AMD EPYC, Intel Xeon).", "LC-ωPBE single point with a search for lower states in our DFT code, 4 runs (265 to 268 atoms): 83 to 95 s each on one H100.", "LC-ωPBE single point with a search for lower states in our DFT code (266 atoms): 67 s on one H200.", "r²SCAN displacements of hydrogen in our DFT code, 3 runs (268 atoms): 336 to 1,110 s each on 16 vCPUs (AMD EPYC, Intel Xeon, Intel Xeon 6975P-C)."]}